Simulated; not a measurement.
{"fragment": "CH3", "formula": "CH3", "face": "Ti₅Si₃(0001)", "about": "Part of a network of reactions for the thermal atomic layer deposition of Ti5Si3 on itself. The slab was cut from the crystal at rev-vdW-DF2's lattice (a = 7.444, c = 5.105 Å), and is 7.7 Å thick, with its lowest 53% of atoms held and Si and Ti outermost. In rev-vdW-DF2 it had the lowest surface energy of 13 endings of 3 low-index faces that aren't polar, each in its smallest cell, at chemical potentials midway between those of the film's equilibria with its two neighbouring solids. It's a magnet in rev-vdW-DF2, with up to 0.3 μB on an atom, and the learned potentials that proposed its structures take no spin. In rev-vdW-DF2's tests of this slab with Cl, CO and an adatom, a finer k-mesh than the energies' moved an energy of adsorption by up to 0.005 eV (0.2%), and more held layers by 0.08 eV (3.8%), where the percentages are of those energies' mean size. The moments lie in the slab's held underside, and the calculated crystal has none. They vary by a few μB a cell with the method and the k-mesh, at little cost in energy. r²SCAN+rVV10 would make the clean slab a stronger magnet, and 10 meV an atom lower than without spin, but that state isn't used.", "method": "Plane-wave PAW DFT. rev-vdW-DF2 made the structures and vibrations, from starts that learned potentials proposed, and r²SCAN+rVV10, optB88-vdW and RPBE are single points on those structures. optB88-vdW is close kin to rev-vdW-DF2, so their agreement shows little, and RPBE has no dispersion, so it binds large fragments too weakly. A star marks what is adsorbed. Each fragment is alone in its cell on a clean face, where a film that grows is crowded and rough. Energies are electronic, with no zero-point energy unless they say so. The slab is Ti54Si36, with its lowest 48 atoms held, in a cell of 1.44 nm² by 22.5 Å, with a dipole correction. Its k-mesh is 2×2 shifted for structures and 3×3 shifted for energies, which are extrapolated from a Gaussian smearing of 0.2 eV. Each energy had a search for lower electronic states. rev-vdW-DF2's also tested for a magnet, and the other methods have spin only where it found one. Free molecules and solids were relaxed in rev-vdW-DF2 too, in cells and meshes of their own, and each method has one cutoff for them and the slab. Atoms count as bonded within 1.22 times the sum of their covalent radii plus 0.1 Å, and hollows of different stacking aren't told apart. Wavenumbers are with the slab held still, so by the reduced mass the stretch of a bond to one of its atoms is too low, by up to about half where that atom is much the lighter.", "search": "The learned potential PET-MAD relaxed 32 starts, which were made by docking it at random sites. It then tried 16 changes to the lowest. Another learned potential relaxed 96 more starts. DFT relaxed 2 of the proposed structures.", "known_errors": ["Against 9 binding energies of H, O and small molecules on Ru, Rh and Ir, derived from measurements, the mean absolute error was 0.33 eV (29% of the mean size) in rev-vdW-DF2, 0.49 (43%) in r²SCAN+rVV10, 0.33 (29%) in optB88-vdW and 0.29 (25%) in RPBE. In rev-vdW-DF2, all of them were too strong. RPBE's error is mostly that of NH₃ and two alkanes, which it binds too weakly or not at all. In rev-vdW-DF2, 7 differences between them of over 0.2 eV (0.61 on average) were 25% off, and 100% had the right sign. So rev-vdW-DF2 missed our pass mark (0.2 eV and 25%, with differences under 50% off and 85% right in sign). Trends between faces are barely tested. No measured case had a halogen, a precursor or a large ligand, or was on Mo or a compound.", "A random 75 early fragments were searched again, about three times as hard and from another seed. In rev-vdW-DF2 that found a state over 0.1 eV lower (3% of a mean formation energy) in 6 of them, by at most 0.8 eV. The larger ones among them had had about 50 to 65 starts on PET-MAD, where later ones have 112."], "adsorption_energy_eV": {"reaction": "CH3(g) → CH3*", "unpaired_electrons_in_the_gas": 1, "rev-vdW-DF2": -3.22, "r²SCAN+rVV10": -3.15, "optB88-vdW": -3.12, "RPBE": -2.5, "range": "0.72 eV, 24% of their mean size (0.10 eV without RPBE)", "signs": "agree"}, "formation_energy_eV": {"reaction": "CH4(g) → CH3* + 0.5 H2(g)", "rev-vdW-DF2": -0.76, "r²SCAN+rVV10": -0.8, "optB88-vdW": -0.71, "RPBE": -0.13, "range": "0.67 eV, 112% of their mean size (0.09 eV without RPBE)", "signs": "agree"}, "desorption": {"about": "Whole, by detailed balance with an ideal gas, assuming that every collision sticks with no barrier, on 15 sites a nm². It may react sooner. The adsorbate's atoms vibrate harmonically on a rigid slab, with imaginary modes and those under 50 cm⁻¹ raised to that, which understates the entropy of what is loosely bound.", "°C": [200, 300, 400], "rev-vdW-DF2_zero_point_change_on_adsorbing_eV": 0.13, "free_energy_of_adsorption_at_10_Pa_eV": {"rev-vdW-DF2": [-1.93, -1.68, -1.42], "r²SCAN+rVV10": [-1.86, -1.61, -1.35], "optB88-vdW": [-1.84, -1.59, -1.33], "RPBE": [-1.22, -0.96, -0.71]}, "log10_rate_constant_per_s": {"rev-vdW-DF2": [-16.3, -10.5, -6.4], "r²SCAN+rVV10": [-15.5, -9.9, -5.9], "optB88-vdW": [-15.3, -9.7, -5.7], "RPBE": [-8.7, -4.2, -1.1], "range": [7.6, 6.3, 5.3], "range_without_RPBE": [1.0, 0.8, 0.7]}}, "in_rev-vdW-DF2": {"bonded": "C to 3 Ti", "bonds_to_the_slab_Å": {"C1–Ti(s)": [2.35, 2.35, 2.35]}, "own_bonds_Å": {"C1–H2": 1.13, "C1–H3": 1.13, "C1–H4": 1.13}, "bader_charge_e": -0.67, "bader_charges_e": {"C1": -0.57, "H2": -0.04, "H3": -0.04, "H4": -0.04}, "work_function_eV": {"clean": 4.54, "with_it": 4.37}, "d_band_centre_of_the_bonded_atoms_when_clean_eV": 0.95, "moment_of_the_cell_μB": {"clean": 2.07, "with_it": 3.5}, "largest_move_of_a_slab_atom_Å": 0.13, "wavenumbers_cm-1": "286 289 353 489 660 660 1299 1301 1332 2680 2712 2712", "poses_and_their_eV_above_it_on_the_structures_mesh": [["C to 3 Ti", 0.0], ["C to 1 Si and 2 Ti; H to 1 Ti (×2)", 0.85]], "structure_Å": "C1 0.00 0.00 1.36; H2 0.00 -1.01 1.85; H3 0.88 0.51 1.85; H4 -0.88 0.51 1.85; Ti(s) 0.00 -1.77 -0.19; Ti(s) -1.54 0.89 -0.19; Ti(s) 1.54 0.89 -0.19"}, "doubts": ["Some of these results are doubtful; see the notes after them."], "notes_on_the_results": {"doubts": ["It has no spin in r²SCAN+rVV10, which would make the slab a stronger magnet. Its energy includes rev-vdW-DF2's change with spin less the clean slab's, of -0.03 eV.", "It had the program's warning on its electronic state: unconfirmed state."]}, "run_times": ["a search for a fragment's poses with the learned potential PET-MAD (94 atoms): 160 s on 16 vCPUs (AMD EPYC).", "relaxations with a learned potential, and not DFT (94 atoms): 13 s on one shared H100.", "rev-vdW-DF2 relaxation of a slab, 3 runs (90 to 94 atoms): 360 to 790 s each on 16 vCPUs (AMD EPYC, Intel Xeon).", "rev-vdW-DF2 single point on a slab, with a search for lower electronic states, 5 runs (90 to 94 atoms): 106 to 2,352 s each on 16 vCPUs (AMD EPYC, Intel Xeon).", "r²SCAN+rVV10 single point on a slab, with a search for lower electronic states, 2 runs (90 to 94 atoms): 187 to 313 s each on 16 vCPUs (AMD EPYC, Intel Xeon).", "optB88-vdW single point on a slab, with a search for lower electronic states, 2 runs (90 to 94 atoms): 1,350 to 1,603 s each on 16 vCPUs (Intel Xeon).", "RPBE single point on a slab, with a search for lower electronic states, 2 runs (90 to 94 atoms): 799 to 904 s each on 16 vCPUs (AMD EPYC).", "rev-vdW-DF2 force constants of an adsorbate by finite differences in the DFT code (94 atoms): 910 s on 16 vCPUs (AMD EPYC)."]}